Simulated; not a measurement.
{"formula": "Ga2SiSe", "space_group": "I-42d", "property": "point defect", "of": {"defect": "Se on Ga's site"}, "method": {"name": "r²SCAN supercell at one k-point, searched from several starting structures in PBEsol, corrected for its size, and set against HSE06's band edges", "program": "VASP 6.6.1, with our DFT code for the band edges and the permittivity, and pydefect 0.10.1 for the correction", "known_error": "This sort of defect wasn't checked systematically, but donors' levels deeper than 0.1 eV were 0.4 eV from measured ones on average, and anion vacancies' 0.6 eV, and localised holes were up to 0.8 eV too deep; formation energies were 0.5 eV off for Schottky and Frenkel pairs, nearly all in halides, and a like calculation of neutral oxygen vacancies was 0.8 eV off."}, "notes": ["Charges from +3 to −1 were calculated, in a supercell of 48 atoms whose images lie 10.7 Å apart. There, at one mean-value k-point, away from Γ, VASP relaxed 20 defect structures with PBEsol, and then, with r²SCAN, the best at each charge that the defect held. A relaxation stops, often at its first step in the second functional, once it is predicted to gain under 4 meV more in the first or 8 meV in the second, and that gain is counted. One that runs out of steps may have up to 50 meV left. The size correction (after Kumagai and Oba) uses a static permittivity of 14.1 to 14.6 by axis.", "The remaining notes are on the crystal's structure and ground state.", "The gap in r²SCAN is typically 20 to 30% too narrow, by our tests."], "caution": "Some of these results are doubtful; see the notes after them.", "structure": {"cell": {"a": 5.679, "c": 11.481}, "sites": [["Ga", "8d", 0.2233, 0.25, 0.125], ["Si", "4a", 0, 0, 0], ["Se", "4b", 0, 0, 0.5]], "relaxed_in": "r²SCAN", "starting_structure": "a calculated one from the Alexandria database"}, "values": {"host_band_gap_eV": 1.75, "stable_charges": [1, 0, -1], "transition_levels": [{"charges": "+1/0", "above_valence_band_eV": null, "below_conduction_band_eV": null}, {"charges": "0/-1", "above_valence_band_eV": 0.52, "below_conduction_band_eV": 1.24}], "formation_energy_with_fermi_level_at_valence_band_top_eV": {"+3": 3.46, "+2": 2.87, "+1": 2.51, "0": 2.66, "-1": 3.18}, "formation_energy_with_fermi_level_in_mid_gap_eV": 2.3, "growth_for_these_energies": {"favours_the_defect": "most", "chemical_potentials_from_elements_at_0_K_eV": {"Se": -1.39, "Ga": 0.0}, "in_equilibrium_with": ["the phases into which the crystal would decompose, in its place", "elemental Ga", "solid GaSe from the Materials Project"]}, "unpaired_electrons": {"+1": 0, "0": 1, "-1": 0}}, "ground_state": {"method": "r²SCAN", "program": "our DFT code", "energy_above_hull_meV_per_atom": 37, "magnetic_order": "none"}, "notes_on_the_results": {"notes": ["Aligned by the mean electrostatic potential, HSE06's valence-band top lies 0.19 eV below r²SCAN's, and its conduction-band bottom 0.19 eV above r²SCAN's, whose gap is 1.38 eV with the supercell's settings. Unless it is said below, a deep level stays put while those edges move, so its depth changes by that edge's shift.", "The level (+1/0) isn't settled, since if the localised hole comes out too deep, it comes out too near the valence band. The crossing (+1/−1) doesn't depend on that, and lies 0.33 eV above the valence-band top. At the level (0/−1) the hole is localised on a single Se (one with 2 Si neighbours), though it is at the point of spreading. Its energy is taken from the orbital that it empties, in the distorted cell with that orbital filled, since r²SCAN would spread it out, and moves with the valence-band top from r²SCAN to HSE06. In our tests holes that spread this far over their neighbours came out 0.2 to 0.3 eV too deep in a cell of the usual size.", "At a charge of +1, it has 2 Si at 2.40 Å and 2 Se at 2.85 to 2.88 Å, where Ga had 2 Si at 2.38 Å and 2 Se at 2.56 Å. At a charge of −1, it has 2 Si at 2.29 to 2.31 Å, where Ga had 2 Si at 2.38 Å and 2 Se at 2.56 Å (of which 2 Se are now 3.09 to 3.35 Å away), and lies 0.7 Å off the site. At a charge of 0 the defect has the localised hole. 33% of its orbital is on one Se, with 12% on another Se and 7% on one Ga nearby. The first Se's 2 bonds to Si, of 2.29 to 2.31 Å, lengthen by 0.01 Å.", "These energies put the crystal 37 meV per atom above its competing phases of other formulas, so it is taken as level with them, which narrows the chemical potentials' range or fixes them.", "The following capture's numbers are only for information, and aren't settled, since the carrier is loosely trapped, and in GaN such a one's emission came out 0.8 eV too low. At a charge of 0 the defect can capture an electron from the conduction-band bottom, which frees 1.24 eV. The atoms then move, by 2.8 amu^½ Å in mass-weighted distance, and give 0.15 eV to phonons, so the emission peaks at 1.08 eV. Of that relaxation, 0.04 eV is the correction for the cell's size, mostly for the ions' polarisation beyond it. The motion and its forces are only those within the cell. By the forces that set off that motion, the phonons' mean energy is 27 meV, and so the Huang–Rhys factor is 5.7. That makes the band 0.15 eV wide at half its height in the cold, and 0.22 eV at 300 K. The two states' parabolas cross 1.9 eV up, which is the classical barrier to capture without light. Any error in HSE06's gap passes into these energies.", "These numbers aren't settled, and are only for information. Counted from the valence-band top, the runs put the level (+1/0) at 0.15 eV.", "At a charge of +3 and +2, where it isn't stable, the last carriers may be the band's own, which only so small a cell holds near the defect. The charge 0 is stable by only 0.18 eV, which is within this method's error, so it may not be stable at all. Only the nearest neighbours are listed, so longer bonds may be left out."]}, "run_times": {"this_property": ["Our DFT code, r²SCAN single point (8 atoms, 75 k-points): 6 s on 4 vCPUs (AMD EPYC).", "Our DFT code, HSE06 single point with band energies (8 atoms, 75 k-points, bands at 2 k-points): 37 s on 16 vCPUs (AMD EPYC).", "Our DFT code, r²SCAN single point with band energies (8 atoms, 5×5×5 k-mesh, bands at 4 k-points): 9 s on 4 vCPUs (AMD EPYC).", "Our DFT code, r²SCAN DFPT Γ-point phonons, permittivity and Born charges with their ground state (8 atoms, 147 k-points, further k-points of its own for the field's response): 42 s on 16 vCPUs (AMD EPYC).", "pydefect, finite-size charge corrections, 27 runs: 2 to 3 s each on 4 vCPUs, summing to 61 s.", "Its runs, timed or not, include those on the perfect crystal, and any on an element, but not those behind its hull of competing phases."]}}